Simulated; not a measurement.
{"subject": "Segregation of Zr to the coincidence interface of Cu(111) with Al-terminated α-Al2O3(0001)", "series": ["Guests at the coincidence interface of Cu(111) with Al-terminated α-Al2O3(0001), in which the guest changes", "Zr at the interfaces of Cu (fcc), in which the other material or the faces that meet changes"], "method": "Plane-wave PAW r²SCAN in our DFT code, at a cutoff of 540 eV, with no spin–orbit coupling, zero-point energy or entropy. The periodic cell has 175 sites and one guest for every 0.72 nm² of the interface, 9.1 Å from its images. Its size is fixed, and its second interface, whose atoms are held, is 15.0 Å away across the Cu. The learned potential PET-MAD proposed forms at the interface from 23 starts. r²SCAN relaxed 6 of those forms, mostly the likeliest to be lowest. The perfect crystal, in a cell of 108 sites, was searched likewise. The starts had the guest both on sites and in holes, and an atom that it replaces goes to the perfect crystal. A guest beside a vacancy wasn't tried, and a large one may lie lower there. Nor was it tried on the sites of the Al2O3 or inside that, where it may lie lower. Relaxations ran to 0.015 eV/Å, looser than the program's default, on 6 k-points with a Gaussian smearing of 0.25 eV. Each energy is a single point on 33 k-points, at a smearing of 0.15 eV, with a search for lower electronic states, extrapolated to no smearing. In those the program solves a few k-points and interpolates to the rest, which isn't its default, and the search's trials take a coarser mesh. The other cells' meshes are about as dense. The other methods are such single points on r²SCAN's lowest structures, scaled to their own volume of Cu: PBEsol (510 eV, lengths × 0.9964) and RPBE (510 eV, lengths × 1.0269). Neighbours are an element's atoms up to 1.25 times as far as its nearest. A segregation energy is a form's energy less that of the guest's lowest form in the perfect crystal, so a negative one means that the interface binds it. Whether the guest would dissolve or precipitate isn't tested.", "known_errors": "In our tests on 6 cases at interfaces, twice the area moved the lowest segregation energy by 0.04 eV on average (8% of the mean size, and at most 0.11 eV), and the change in the work of separation by 0.07 eV on average (8% of the mean size, and at most 0.18 eV). Harder searches on other potentials found a form over 0.05 eV lower, in the bulk or at the interface, in none of 20 random cases, and on the faces in 4 of 20. None of those tests had a compound wire or SiO2. ", "lab_check": "Too few measurements could be compared to pass or fail our segregation energies at interfaces. Against the only one, a loosely measured enthalpy at Al's interface with Al₂O₃, r²SCAN bound the guest too weakly, by 57% of the measured size.", "clean_interface": {"method": "r²SCAN", "surface_cells_of_wire_and_partner": [13, 4], "angle_between_their_shortest_lattice_vectors_deg": 13.9, "wire_strain_percent": 0, "partner_principal_strains_percent": [-4.2, -4.2], "wire_thickness_A": 15.0, "partner_thickness_A": 10.1, "wire_atoms_in_a_full_layer": 13, "wire_atoms_added_at_the_interface": 4, "wires_outer_layers": [{"atoms": 4, "spacing_from_the_partners_first_layer_A": 0.79}, {"atoms": 13, "spacing_from_the_partners_first_layer_A": 2.64}], "pairs_across_the_interface": {"Cu-Al": {"shortest_A": 2.63, "within_3.04_A": {"pairs_per_nm2": 30.6, "mean_A": 2.77}}, "Cu-O": {"shortest_A": 2.0, "within_2.38_A": {"pairs_per_nm2": 16.7, "mean_A": 2.08}}}, "work_of_separation_J_m2": 1.68, "parted_face": "The faces keep the interface's own arrangement or number of atoms, so they aren't both perfect.", "work_of_adhesion_against_a_perfect_face_J_m2": 1.05, "work_of_parting_one_layer_within_the_wire_J_m2": 2.94, "found_by": "learned potentials' searches over translations and the number of the wire's atoms, with the lowest forms relaxed in r²SCAN. The orientation and termination were chosen, and the interface was kept sharp.", "works_between_the_materials": "They're of this form in a slab with the oxide's far face bare, since a second interface raises them."}, "in_the_perfect_crystal": [{"form": "in place of Cu", "r²SCAN": {"site_without_the_guest": {"neighbours": "12 Cu at a mean 2.53 Å", "Voronoi_volume_A3": 11.4}, "guest_to_neighbours_A": {"Cu": [2.63, 2.63, 2.63, 2.63, 2.63, 2.63, 2.63, 2.63, 2.63, 2.63, 2.63, 2.63]}, "guest_Voronoi_volume_A3": 12.9, "largest_move_of_the_host_A": 0.11, "guest_Bader_charge_e": 1.51}}], "at_the_interface": [{"form": "in place of Cu, 0.2 Å from the plane (the roomiest site)", "such_places_per_nm2": 1.39, "r²SCAN": {"site_without_the_guest": {"neighbours": "9 Cu at a mean 2.55 Å", "Voronoi_volume_A3": 14.7}, "guest_off_that_site_A": 1.25, "guest_to_neighbours_A": {"O": [2.28, 2.28, 2.28], "Cu": [2.85, 2.86, 2.86, 2.87, 2.87, 2.87, 2.87, 2.88, 2.88], "Al": [2.96, 3.0, 3.0, 3.0]}, "guest_Voronoi_volume_A3": 14.3, "largest_move_of_the_host_A": 0.29, "guest_Bader_charge_e": 1.89}}, {"form": "in place of Cu, 0.3 Å from the plane, towards the Al2O3", "such_places_per_nm2": 4.17, "r²SCAN": {"site_without_the_guest": {"neighbours": "3 O at a mean 2.09 Å, 3 Cu at a mean 2.42 Å and 4 Al at a mean 2.76 Å", "Voronoi_volume_A3": 11.8}, "guest_to_neighbours_A": {"O": [2.08, 2.08, 2.08], "Cu": [2.42, 2.75, 2.8], "Al": [2.86, 2.88, 2.9, 2.92]}, "guest_Voronoi_volume_A3": 13.0, "largest_move_of_the_host_A": 0.42, "guest_Bader_charge_e": 2.07, "segregation_energy_eV": -2.27}}, {"form": "in place of Cu, 0.3 Å from the plane, towards the Al2O3 (the tightest site)", "such_places_per_nm2": 1.39, "r²SCAN": {"site_without_the_guest": {"neighbours": "3 O at a mean 2.07 Å, 3 Cu at a mean 2.39 Å and 4 Al at a mean 2.75 Å", "Voronoi_volume_A3": 11.4}, "guest_to_neighbours_A": {"O": [2.06, 2.07, 2.07], "Cu": [2.58, 2.59, 2.59]}, "guest_Voronoi_volume_A3": 13.0, "largest_move_of_the_host_A": 0.24, "guest_Bader_charge_e": 2.08, "segregation_energy_eV": -2.04}}, {"form": "off its site, on the plane, with one Cu site left empty 1.6 Å away", "such_places_per_nm2": 4.17, "r²SCAN": {"site_without_the_guest": {"neighbours": "10 Cu at a mean 2.56 Å, 1 Al at a mean 2.92 Å and 3 O at a mean 3.74 Å", "Voronoi_volume_A3": 13.3}, "guest_off_that_site_A": 1.63, "guest_to_neighbours_A": {"O": [2.15, 2.29, 2.38], "Cu": [2.66, 2.67, 2.83, 2.84, 3.03, 3.07, 3.11, 3.14, 3.23], "Al": [2.82, 2.93, 3.02, 3.14]}, "guest_Voronoi_volume_A3": 14.5, "largest_move_of_the_host_A": 1.16, "guest_Bader_charge_e": 1.9, "segregation_energy_eV": -1.39}}, {"form": "interstitial, on the plane", "such_places_per_nm2": 1.39, "r²SCAN": {"nearest_site_of_the_clean_cell_A": 1.55, "guest_to_neighbours_A": {"O": [2.19, 2.19, 2.19], "Cu": [2.4, 2.84, 2.84, 2.84, 2.95, 2.95, 2.96], "Al": [2.79, 2.91, 2.91, 2.91]}, "guest_Voronoi_volume_A3": 12.8, "largest_move_of_the_host_A": 0.84, "guest_Bader_charge_e": 1.89, "segregation_energy_eV": -1.36}}, {"form": "interstitial, 0.1 Å from the plane, towards the Al2O3", "such_places_per_nm2": 4.17, "r²SCAN": {"nearest_site_of_the_clean_cell_A": 2.07, "guest_to_neighbours_A": {"O": [2.15, 2.18, 2.18], "Cu": [2.5, 2.52, 2.69, 2.7, 2.73, 2.8, 2.87], "Al": [2.76, 2.87, 2.91, 2.95]}, "guest_Voronoi_volume_A3": 11.9, "largest_move_of_the_host_A": 0.49, "guest_Bader_charge_e": 1.85, "segregation_energy_eV": -1.14}}], "lowest_form": {"second_code": "On the same structures and the relaxations' k-points, VASP's r²SCAN differs from our DFT code's by -0.011 eV, or 0.4% of the value."}, "cohesion": {"method": "The cell is parted between its two materials by 13 Å of vacuum, with a dipole correction, and relaxed. The change in the work of separation is the guest's energy on the faces less that in its lowest form at the interface (Rice and Wang's measure), so a positive one strengthens it and a negative one embrittles it. This is ideal brittle parting, with no plasticity, and it matters only as far as the guest gathers there. r²SCAN relaxed 3 of the potential's forms on the faces. The two materials stay joined at the cell's second interface.", "lab_check": "This sort missed its lab check, of the sign of a guest's effect on adhesion. With the guest in the lowest form that counted on either face, r²SCAN (in some cases r²SCAN+rVV10) had the right sign in 12 of 13 cases where it lowers a measured adhesion, and in 6 of 11 where it raises one (3 of 11 before we found values on oxides' faces unsound, and stopped counting them). With the guest kept on the wire's face those were 9 of 13 and 9 of 11. Most of the measurements are loose, and a bare face can be far more reactive than a real one.", "doubts": ["Some of these results are doubtful; see the notes after them."], "with_the_guest_on_the_face_of_the_wire": {"form": "in place of Cu, 1.3 Å beneath the outermost plane of the face of Cu, which is only of adatoms, though open to the vacuum", "r²SCAN": {"site_without_the_guest": {"neighbours": "10 Cu at a mean 2.53 Å", "Voronoi_volume_A3": 14.6}, "guest_off_that_site_A": 0.56, "guest_to_neighbours_A": {"Cu": [2.7, 2.7, 2.71, 2.71, 2.71, 2.72, 2.74, 2.76, 2.84, 2.86, 2.97, 2.97, 2.97]}, "largest_move_of_the_host_A": 1.75, "guest_Bader_charge_e": 1.6, "change_in_work_function_eV": -0.09, "segregation_energy_eV": -1.11}, "at_this_coverage": {"r²SCAN": {"J_m2": 0.3, "percent_of_the_clean_work": 17.9}}}, "with_the_guest_on_the_face_of_the_other_material": "No value is given. In this cell a guest there can trade electrons with the wire, through the second interface, which it couldn't once they were parted. ", "notes_on_the_results": {"doubts": ["Relaxed again without the guest, the host of the form on the Cu ends in another form, 0.48 eV below the clean parted cell in r²SCAN. The guest's energies there count from that host. If it takes that form only once the guest has gone, they're too high by as much.", "So its faces are metastable, and the value of a guest that disturbs them is unsure by up to about 0.6 eV."]}}, "structure": {"about": "The lowest form at the interface, relaxed in r²SCAN, in Å, from the guest outwards. The interface is normal to z.", "cell": [[8.849, 2.19, 0.0], [-6.321, 6.569, 0.0], [0.0, 0.0, 25.072]], "atoms": "Zr 0.00 0.00 0.00; O -0.42 -1.37 1.77; O 1.40 0.33 1.77; O -0.98 1.06 1.77; Cu 2.56 0.03 -1.27; Cu -1.31 2.20 -1.27; Cu -1.25 -2.24 -1.26; Cu 0.41 -2.79 0.49; Cu -2.63 1.04 0.49; Cu 2.21 1.76 0.49; Cu 1.14 2.19 -1.47; Cu -2.47 -0.11 -1.47; Cu 1.32 -2.09 -1.47; Al 0.00 0.01 2.96; Al -2.06 -1.81 1.21; Al 2.60 -0.87 1.20; Al -0.54 2.70 1.20; O 2.02 -2.27 2.05; O -2.98 -0.61 2.05; O 0.96 2.89 2.05; Cu 1.25 0.69 -3.38; Cu -0.04 -1.43 -3.38; Cu -1.23 0.74 -3.38; Al 0.69 -2.59 3.33; Al -2.59 0.71 3.33; Al 1.91 1.90 3.33; O 0.98 -1.01 4.17; O -1.37 -0.33 4.17; O 0.40 1.36 4.17; O 0.22 -3.93 2.08; O -3.52 1.79 2.08; O 3.30 2.16 2.08; Cu 2.54 -1.44 -3.45; Cu -0.03 2.92 -3.45; Cu -2.52 -1.48 -3.45; Cu 3.76 -2.14 -1.36; O 4.06 -0.40 2.03; Cu -3.84 2.19 -1.27; Cu 3.80 0.74 -3.37; Cu -1.26 -3.67 -3.37; Cu -2.55 2.92 -3.37; Cu 2.52 2.92 -3.39; Cu 1.26 -3.65 -3.39; Cu -3.80 0.72 -3.39; Cu -5.03 0.03 -1.27; O -0.86 -2.97 4.19; O 3.01 0.75 4.19; O -2.15 2.24 4.19; Cu 5.06 -1.46 0.52; Cu 5.11 0.00 -1.36; Al -5.06 1.46 1.29; Al -1.27 -4.35 2.98; Al 4.41 1.08 2.98; Al -3.14 3.29 2.98; Al 0.00 0.01 5.59; Cu 1.26 -0.73 -5.47; Cu 0.00 1.46 -5.47; Cu -1.27 -0.72 -5.47; Al -1.90 -1.81 5.13; Al 2.53 -0.73 5.13; Al -0.63 2.56 5.13; O 4.65 -2.84 2.03; O 3.56 -1.93 4.23; O -4.06 0.26 4.25; Cu 2.52 1.46 -5.45; Cu 0.00 -2.92 -5.44; Cu -2.53 1.46 -5.44; Al 5.06 -1.45 3.31; Cu 5.05 -1.46 -3.42; O -0.51 -1.49 6.42; O 1.55 0.31 6.42; O -1.04 1.20 6.42; Cu 3.79 -0.72 -5.47; Cu -1.28 3.65 -5.47; Cu -2.52 -2.93 -5.47; Cu 1.26 3.65 -5.47; Cu 2.52 -2.92 -5.47; Cu -3.80 -0.73 -5.48; Cu -6.31 2.14 -1.27; Cu 6.29 -2.25 -1.36; O -4.51 2.94 4.25; O 5.39 0.08 4.23; O 6.46 -1.12 2.03; O 2.11 -2.08 6.43; O -2.86 -0.78 6.43; O 0.75 2.88 6.43; Al -1.27 -4.37 5.60; Al 3.16 -3.28 5.60; Al -4.42 -1.09 5.60; Al -5.06 1.47 5.17; Cu 0.00 0.00 -7.53; O -2.30 -3.17 6.44; O 3.91 -0.40 6.44; O -1.60 3.59 6.44; Cu -5.06 1.46 -5.45; O -3.66 1.79 6.44; O 6.22 -2.51 4.23; Al 0.63 -2.55 7.49; Al -2.52 0.74 7.49; Al 1.90 1.83 7.49; Cu 1.26 -2.19 -7.53; Cu -2.53 0.00 -7.53; Cu 1.26 2.19 -7.53; Cu 2.53 0.01 -7.53; O -6.60 1.21 4.25; Cu -1.26 -2.19 -7.53; Cu -1.27 2.19 -7.53; Al -1.90 -1.81 7.72; Al 2.53 -0.73 7.72; Al -0.62 2.57 7.72; O -5.47 0.10 6.44; Cu -3.79 2.19 -7.52; Cu 3.79 -2.19 -7.53; O 1.09 -1.18 8.64; O -1.57 -0.34 8.64; O 0.49 1.54 8.64; Cu -5.06 0.00 -7.52; Cu 5.05 0.00 -7.53; O -0.79 -2.82 8.66; O 2.85 0.74 8.66; O -2.05 2.11 8.66; Al 5.06 -1.45 7.50; O -6.03 2.51 6.44; Al 0.00 0.01 9.19; Al -5.06 1.47 7.72; O 1.59 -3.63 8.62; O -3.94 0.45 8.62; O 2.35 3.21 8.62; O 3.64 -1.76 8.64; Cu 0.01 -1.45 -9.60; Cu 1.26 0.73 -9.60; Cu -1.26 0.73 -9.60; Cu -2.53 -1.47 -9.58; Cu 2.54 -1.45 -9.58; Cu -0.01 2.93 -9.58; Cu -6.32 2.19 -7.52; Cu 6.32 -2.18 -7.53; O 5.50 -0.07 8.64; Al -1.25 -4.37 9.19; Al -4.43 -1.07 9.19; Al -3.17 3.28 9.19; Cu 1.26 -3.64 -9.58; Cu -3.79 0.73 -9.58; Cu 2.52 2.92 -9.58; Cu -1.25 -3.65 -9.61; Cu 3.79 0.74 -9.61; Cu -2.53 2.92 -9.61; O 6.03 -2.52 8.64; Cu 5.06 -1.46 -9.60; Cu 1.28 -2.14 11.26; Cu -2.50 -0.02 11.26; Cu 1.23 2.19 11.26; Cu -1.22 -2.22 11.25; Cu 2.54 0.06 11.25; Cu -1.32 2.18 11.25; Cu 0.00 0.01 11.58; Cu -1.29 -0.76 -11.64; Cu 1.31 -0.73 -11.64; Cu -0.01 1.51 -11.64; Cu 0.02 -2.89 -11.68; Cu -2.51 1.44 -11.68; Cu 2.50 1.47 -11.68; Cu 3.78 -2.16 11.40; Cu 2.51 -2.89 -11.63; Cu -3.77 -0.72 -11.63; Cu 1.26 3.63 -11.63; Cu -2.51 -2.92 -11.66; Cu 3.80 -0.71 -11.66; Cu -3.82 2.23 11.46; Cu -1.28 3.65 -11.66; Cu 5.08 0.01 11.40; Cu -5.01 0.02 11.46; Cu -5.05 1.47 -11.59; Cu 6.31 -2.20 11.40; Cu -6.33 2.15 11.46"}, "run_times": ["relaxations with the learned potential PET-MAD, which propose the guest's sites, 3 runs (108 to 175 atoms): 88 to 994 s each on 16 vCPUs (AMD EPYC, Intel Xeon).", "r²SCAN relaxation in our DFT code, 5 runs (108 to 175 atoms): 102 to 295 s each on 8 vCPUs (AMD EPYC, Intel Xeon).", "r²SCAN single point, with a search for lower electronic states, in our DFT code, 2 runs (108 to 175 atoms): 44 to 92 s each on one H200.", "r²SCAN single point, with a search for lower electronic states, in our DFT code, 8 runs (108 to 176 atoms): 743 to 1,885 s each on 16 vCPUs (AMD EPYC, Intel Xeon).", "PBEsol stresses of the perfect crystal, for its lattice, in our DFT code (1 atoms): 4 s on 16 vCPUs (AMD EPYC).", "PBEsol single point, with a search for lower electronic states, in our DFT code, 2 runs (108 to 175 atoms): 558 to 748 s each on 16 vCPUs (AMD EPYC, Intel Xeon).", "PBEsol single point, with a search for lower electronic states, in our DFT code, 3 runs (108 to 175 atoms): 24 to 65 s each on one H200.", "RPBE stresses of the perfect crystal, for its lattice, in our DFT code (1 atoms): 5 s on 16 vCPUs (AMD EPYC).", "RPBE single point, with a search for lower electronic states, in our DFT code, 2 runs (108 to 175 atoms): 379 to 724 s each on 16 vCPUs (Intel Xeon).", "RPBE single point, with a search for lower electronic states, in our DFT code, 2 runs (108 to 175 atoms): 30 to 33 s each on one H200.", "r²SCAN relaxation in our DFT code, 15 runs (175 to 176 atoms): 202 to 836 s each on 16 vCPUs (AMD EPYC, AMD EPYC 9755, Intel Xeon, Intel Xeon 6975P-C).", "r²SCAN relaxation in our DFT code (175 atoms): 19 s on one H200.", "r²SCAN single point, with a search for lower electronic states, in our DFT code, in which at least one calculation stopped for want of memory, 5 runs: 191 to 518 s each on 16 vCPUs (Intel Xeon, Intel Xeon 6975P-C).", "r²SCAN single point, with a search for lower electronic states, in our DFT code, 5 runs (175 atoms): 88 to 105 s each on one H100.", "PBEsol single point, with a search for lower electronic states, in our DFT code, 3 runs (175 atoms): 53 to 59 s each on one H100.", "RPBE single point, with a search for lower electronic states, in our DFT code, 4 runs (175 atoms): 57 to 65 s each on one H100."]}